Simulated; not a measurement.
{"formula": "CaNiRhP2", "space_group": "I4/mmm", "property": "relaxed structure and formation energy", "method": {"name": "r²SCAN", "program": "dft", "known_error": "On compounds other than oxides and halides in our tests, it missed measured formation enthalpies by 0.06 eV per atom and volumes by 1.6% on average. Its competing phases and elements may have used any of our builds. Put on one zero, their energies agreed within 0.13 meV per atom in nine of ten, but about one magnetic run in fifty ended in another state."}, "notes": ["A learned potential took the relaxation's first steps, and DFT finished it. No distortion of lower symmetry was looked for, except any that an order of spins or orbitals brings, so the crystal may be unstable against one.", "The hull is built from a list of measured and predicted phases of these elements, in the same method. Most of those were relaxed by a learned potential and then loosely by DFT, which in a few left the potential's cell as it was.", "In our tests the cohesive energies of 22 transition metals missed by 0.4 eV per atom on average, and a compound carries its elements' errors in proportion.", "The states at the Fermi level are averaged over about 0.1 eV.", "A label such as P1 counts that element's sites, in the structure's order.", "Our list of phases has no other structure of this formula, so none was compared."], "values": {"formation_energy_eV_per_atom": -0.964, "energy_above_hull_meV_per_atom": 49, "cohesive_energy_eV_per_atom": 4.75, "band_gap_eV": 0.0, "states_at_fermi_level_per_eV_per_atom": 0.25, "unenhanced_sommerfeld_coefficient_mJ_per_K2_per_mol_of_atoms": 0.59, "density_g_per_cm3": 5.82, "volume_Å3_per_atom": 15.03, "magnetic_order": "none", "dimensions_of_bonding": 3, "is_polar": false, "nearest_neighbours_Å": {"Ni–P": 2.25, "Rh–P": 2.44, "Ca–P": 3.0}, "neighbours": {"Ca": "8 P (4 at 3.00 and 4 at 3.05 Å), 4 Ni at 3.10 Å and 4 Rh at 3.11 Å", "Ni": "5 P (1 at 2.25 and 4 at 2.26 Å) [distorted NiP₅ square pyramid]", "Rh": "4 P at 2.44 Å, 4 Rh at 2.84 Å and 4 Ca at 3.11 Å", "P1": "4 Ni at 2.26 Å and 4 Ca at 3.05 Å", "P2": "1 Ni at 2.25 Å, 4 Rh at 2.44 Å and 4 Ca at 3.00 Å"}, "shortest_distances_of_other_pairs_Å": {"Ni–Ni": 3.51}, "lowest_mixture_of_other_formulas": [{"formula": "CaNi2P2", "space_group": "I4/mmm", "share_of_atoms": 0.5, "formation_energy_eV_per_atom": -0.927, "structure_is_from": "the Materials Project"}, {"formula": "CaRh2P2", "space_group": "P3_221", "share_of_atoms": 0.5, "formation_energy_eV_per_atom": -1.1, "structure_is_by_analogy": true}], "energy_above_that_mixture_meV_per_atom": 49}, "structure": {"cell": {"a": 4.009, "c": 18.704}, "sites": [["Ca", "4e", 0, 0, 0.1273], ["Ni", "4e", 0, 0, 0.3055], ["Rh", "4c", 0, 0.5, 0], ["P", "4d", 0, 0.5, 0.25], ["P", "4e", 0, 0, 0.4257]], "relaxed_in": "r²SCAN", "before_relaxation": {"source": "a calculated one, made by putting other elements into a structure from the Materials Project or the Crystallography Open Database and relaxing it with the learned potential PET-OMat", "space_group": "I4/mmm", "cell": {"a": 4.015, "c": 19.005}, "sites": [["Ca", "4e", 0, 0, 0.1269], ["Ni", "4e", 0, 0, 0.307], ["Rh", "4c", 0, 0.5, 0], ["P", "4d", 0, 0.5, 0.25], ["P", "4e", 0, 0, 0.4259]]}}, "notes_on_the_results": {"notes": ["Through its 8 P, Ca shares faces with 4 Ca and 5 Ni, edges with 4 Ca and 4 Rh, and corners with 4 Ca, 4 Ni and 8 Rh. Through its 5 P, Ni shares faces with 5 Ca, edges with 4 Ni, and corners with 4 Ca, 4 Ni (Ni–P–Ni 125°) and 4 Rh. Through its 4 P, Rh shares edges with 4 Ca and 6 Rh, and corners with 8 Ca and 4 Ni.", "The formation energy is relative to fcc Ca, ferromagnetic fcc Ni, fcc Rh and black P (measured enthalpies usually start from red P or else from white P, which lies higher).", "No lower state came from starting with parallel or opposed spins.", "Its electrons could fill whole bands, but these overlap the next by at least 1.97 eV."]}, "run_times": {"relaxation_and_ground_state": ["r²SCAN single point, 9 runs (10 atoms): from 8 s (243 k-points, light settings) to 28 s (243 k-points, spin-polarised, light settings) on 4 vCPUs, summing to 2.2 min.", "r²SCAN single point, 4 runs (20 atoms, spin-polarised, light settings): from 10 s (128 k-points) to 19 s (144 k-points) on 16 vCPUs, summing to 53 s.", "r²SCAN relaxation (10 atoms, 256 k-points, 5 steps): 15 s on 4 vCPUs (AMD EPYC).", "r²SCAN single point with band energies (10 atoms, 400 k-points, bands at 157 k-points): 17 s on 16 vCPUs (Intel Xeon).", "Together these used 28 vCPU-minutes."]}}